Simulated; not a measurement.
{"property": "migration barrier of a dopant or an impurity", "host": "In2O3", "host_structure": "bixbyite", "guest": "Ti", "defect": "interstitial Ti", "charge": 4, "unpaired_electrons": 0, "choice_of_charge": "A rough first look in r²SCAN tried the charges +4, +3 and +2, and set aside +2, for which it had no lowest form that held its carriers. This one was taken as the lowest of the rest over part of the gap. It needn't be the stable one at a given Fermi level.", "definition": "The highest point of the lowest path that was found on which the guest can travel without end in at least one direction, counted from the defect's lowest form (a form is a relaxed local minimum), at a fixed charge and spin. As for diffusion in equilibrium, the path needn't pass through that form, though a guest that starts there has to get out of it first. The guest may take a host atom's site while that atom stays beside it (within 3.3 Å for the lowest form, unless the path has a lower one, and about 4.7 Å on the way, or 0.3 Å more in the larger cell). It leaves out the energy to form the defect, and any trapping at others.", "method": "Plane-wave PAW DFT in our DFT code, on the host's r²SCAN lattice, with the supercell fixed and all atoms free. Forms were relaxed from many starts and joined by climbing-image elastic bands, in r²SCAN at 420 eV, in 80 sites with one mean-value k-point. The search then went on from its low forms and hops in 320 sites with one mean-value k-point. In all it took 160 relaxations and 92 bands in r²SCAN. r²SCAN's barrier is from single points on the deciding structures, at 520 eV with 2×2×2 k-points. HSE06's adds to each of those the change from r²SCAN to HSE06 in the 80-site cell, where both relaxed the forms and the bands. HSE06 had no search of its own. The barrier has no spin polarisation. Single points at 420 eV, with the searches' k-points, then tested the lowest form and the highest saddle against r²SCAN's triplet and, if that lay under 2.5 eV above, against a start with opposite spins. Warnings about magnetism can come from those. A charged cell has a uniform background, and no correction, which would nearly cancel in a barrier. There is no zero-point, thermal, spin–orbit or added dispersion term.", "known_errors": "Against measured barriers of interstitials, r²SCAN missed 13 in covalent semiconductors, mostly silicon, by 0.11 eV on average (at worst 0.75 too low); 5 of H, Li and He in TiO₂, SnO₂ and In₂O₃ by 0.42 eV on average (at worst 1.15 too low); and 10 loosely measured ones, most in nitrides, by 0.43 eV on average (at worst 1.15 too low). HSE06 did about as well. None was of a halogen or in HfO₂, ZrO₂ or Al₂O₃, and a measured barrier can include trapping or be along a harder direction. The search can miss a lower form or path. A second one, with other random starts and twice the effort, moved 3 of 97 barriers by over 0.1 eV. VASP, on the same structures, came within 0.02 eV of 18 r²SCAN barriers of closed-shell defects in hosts with a gap, on average, and 0.11 at worst.", "doubts": ["Some of these results are doubtful; see the notes after them."], "migration_barrier_eV": {"r2SCAN": 1.29, "HSE06": 1.11}, "r2SCAN_barrier_is_for_travel": "in all three dimensions", "directions": {"about": "These are r²SCAN's as relaxed, and those by extent count from form A. Directions and planes are in the conventional cell, and stand for their equivalents, which together may span more dimensions than one path does. All but the lowest had a lighter search, and so are upper bounds.", "r2SCAN_barriers_by_extent_of_travel_eV": {"in all three dimensions": 1.29}}, "path": {"about": "Structures and energies here are r²SCAN's as relaxed, before the final single points, and energies count from form A. A letter stands for all of a form's copies by symmetry, and a hop may be taken either way. Up to five of the lowest forms are listed, with those on the path. Other atoms than those named may lie well off their sites.", "forms": {"A": {"r2SCAN_energy_eV": 0.0, "is": "Ti between the sites. Nearest to the guest are 3 O at 1.88 Å and 3 O at 2.15 to 2.16 Å."}, "B": {"r2SCAN_energy_eV": 0.22, "is": "Ti 0.4 Å from a site of In, with a displaced In atom 2.8 Å from it. Nearest to the guest are 5 O at 1.80 to 2.10 Å."}, "C": {"r2SCAN_energy_eV": 0.33, "is": "Ti 0.5 Å from a site of In, with a displaced In atom 2.8 Å from it. Nearest to the guest are 3 O at 1.83 Å and 1 O at 2.29 Å."}, "D": {"r2SCAN_energy_eV": 0.34, "is": "Ti between the sites, with a displaced In atom 3.0 Å from it. Nearest to the guest are 5 O at 1.82 to 2.05 Å."}, "E": {"r2SCAN_energy_eV": 0.48, "is": "Ti between the sites. Nearest to the guest are 4 O at 1.79 to 1.85 Å."}}, "hops": [{"hop": 1, "between": ["D", "A"], "largest_moves": "In by 1.0 Å and Ti by 1.0 Å", "r2SCAN_energies_along_it_eV": [0.34, 0.56, 0.42, 0.21, 0.0]}, {"hop": 2, "between": ["E", "D"], "largest_moves": "Ti by 1.5 Å and In by 1.5 Å", "r2SCAN_energies_along_it_eV": [0.48, 0.72, 1.05, 1.29, 0.8, 0.54, 0.43, 0.34], "is_the_highest": true}], "a_sequence_of_hops_that_repeats": [1, 2, 2, 1], "at_the_highest_saddle": "Nearest to the guest are 5 O at 1.84 to 2.05 Å."}, "r2SCAN_as_relaxed_by_sites_in_the_supercell_eV": {"80": 1.49, "320": 1.29, "80, for the larger cell's form and saddle": 1.47}, "structures": {"about": "The cells are the host's r²SCAN ones. The atoms are those within 4.5 Å of the guest, in Å from it, as r²SCAN relaxed them. The saddle needn't lie beside the lowest form.", "space_group": "Ia-3 (206)", "conventional_cell_ang": [[10.157, 0.0, 0.0], [0.0, 10.157, 0.0], [0.0, 0.0, 10.157]], "supercell_ang": [[-10.157, 10.157, 10.157], [10.157, -10.157, 10.157], [10.157, 10.157, -10.157]], "lowest_form": ["Ti 0.00 0.00 0.00", "O -1.87 0.13 -0.09", "O 0.10 -1.87 -0.13", "O 0.13 0.10 1.87", "O -0.13 0.19 -2.14", "O 0.19 2.14 0.13", "O 2.15 -0.13 -0.19", "In -1.60 -1.60 1.60", "In -1.27 1.93 -1.56", "In 1.93 1.56 1.27", "In 1.56 -1.27 -1.93", "O -2.66 -0.17 2.60", "O -0.17 -2.60 2.66", "O -2.60 -2.66 0.17", "In -3.36 1.39 1.18", "In 1.39 -1.18 3.36", "In -1.18 -3.36 -1.39", "O -2.58 2.91 -0.22", "O 0.22 -2.58 -2.91", "O 2.91 0.22 2.58", "O 2.98 2.61 -0.27", "O 0.27 2.98 -2.61", "O 2.61 0.27 -2.98", "In -1.23 1.06 3.78", "In 1.07 -3.78 1.24", "In -3.78 -1.24 -1.07", "O -2.10 2.54 2.55", "O -2.55 -2.10 -2.54", "O 2.54 -2.55 2.10", "In -1.17 3.90 1.16", "In 3.90 -1.16 1.17", "In -1.16 -1.17 -3.90", "In 1.43 3.93 -1.08", "In 3.93 1.08 -1.43", "In 1.08 1.43 -3.93"], "highest_saddle": ["Ti 0.00 0.00 0.00", "O -0.23 -1.21 1.37", "O -0.22 1.38 -1.27", "O 1.43 0.82 0.96", "O -0.96 -1.29 -1.22", "O 1.52 -1.06 -0.86", "O -2.25 1.00 0.89", "In 0.47 -2.83 -0.14", "In 1.12 0.15 -2.66", "In -2.81 -0.52 -0.56", "In 1.29 2.68 -0.29", "In 0.86 -0.15 2.93", "O 2.53 1.35 -1.60", "In 3.40 -0.08 -0.22", "O -0.29 3.57 0.73", "O -0.73 1.19 3.50", "O -3.15 -1.80 1.01", "O -3.22 1.06 -1.78", "In -1.68 -2.40 2.49", "In -1.61 2.67 2.28", "In -1.69 2.15 -2.85", "O -0.24 0.89 -3.99", "O -0.72 -3.90 1.28", "O -0.33 -1.58 4.03", "O 2.09 -3.76 0.74", "In -1.70 -3.02 -2.74", "O -0.28 -4.17 -1.57"]}, "notes_on_the_results": {"doubts": ["In r²SCAN a form with the displaced host atom further from the guest, or the host further rearranged, lies up to 0.2 eV below the lowest compact form. It isn't the zero here, so the barrier may be too low by that much, or the defect may break up before it travels."]}, "warnings_in_any_run_including_those_set_aside": {"cutoff_below_recommended": "The cutoff of 420 eV is below the recommended 500 eV.", "changed_orbitals": "An atom's p, d or f electrons moved to other orbitals or atoms between two SCF runs.", "lost_moment": "An atom or the cell lost its initial magnetic moment.", "neb_end_point": "The last end point is at least 0.306 eV higher than another geometry on the same side of the energy maximum, so the barrier from this end point is underestimated.", "barrier_in_doubt": "The path is highest at an end point, so it has no barrier, to the accuracy of force_tolerance.", "neb_electronic_states": "The barrier may be based on energies from two different electronic states.", "no_starting_moments": "The calculation may have missed a lower-energy magnetic state."}, "run_times": ["a first look at one charge, with several r²SCAN relaxations side by side, in our DFT code (81 atoms): 265 s on 16 vCPUs (AMD EPYC).", "a stretch of the search, which is many r²SCAN relaxations and elastic bands, in our DFT code, 2 runs (81 atoms): 1,318 to 5,392 s each on 16 vCPUs (AMD EPYC).", "r²SCAN single point, in our DFT code, 2 runs (81 atoms): 20 to 27 s each on 16 vCPUs (AMD EPYC).", "a stretch of the search, which is many r²SCAN relaxations and elastic bands, in our DFT code, 2 runs (321 atoms): 5,758 to 6,431 s each on 32 vCPUs (AMD EPYC).", "r²SCAN single point, at the higher cutoff and on the finer mesh, in our DFT code, 2 runs (321 atoms): 488 to 522 s each on 16 vCPUs (AMD EPYC).", "relaxations in r²SCAN and then in HSE06, in our DFT code (81 atoms): 82 s on 16 vCPUs (AMD EPYC).", "elastic bands in r²SCAN and then in HSE06, with their ends' relaxations, in our DFT code (81 atoms): 372 s on 16 vCPUs (AMD EPYC).", "HSE06 single point, in our DFT code (81 atoms): 48 s on 16 vCPUs (AMD EPYC).", "r²SCAN single points that test a closed shell against spin-polarised states, in our DFT code (321 atoms): 554 s on 32 vCPUs (AMD EPYC).", "r²SCAN and HSE06 single points that test a closed shell against spin-polarised states, in our DFT code, 2 runs (81 atoms): 188 to 247 s each on 16 vCPUs (AMD EPYC)."]}